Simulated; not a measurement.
{"formula": "Mg3Rh3In2", "space_group": "Pmmm", "property": "plasma frequency and Fermi velocity", "method": {"name": "r²SCAN", "program": "The DFT code and BoltzTraP2 26.3.1", "known_error": "In our tests on 28 metals, its plasma frequencies missed the measured ones by 13% in the median and were mostly too high, most of all in the magnets Fe and FeSn, at 1.7 and 2.6 times the measured."}, "notes": ["BoltzTraP2 interpolated the bands from 640 irreducible k-points. The sums over the Fermi surface are at 300 K, without spin–orbit coupling. The plasma frequency is Drude's, unscreened. All electrons are taken to have one mean free path λ, which isn't calculated. Correlations that make electrons heavier are left out."], "structure": {"cell": {"a": 4.31, "b": 4.364, "c": 7.107}, "sites": [["Mg", "1a", 0, 0, 0], ["Mg", "2s", 0.5, 0, 0.2783], ["Rh", "1c", 0, 0, 0.5], ["Rh", "1f", 0.5, 0.5, 0], ["Rh", "1h", 0.5, 0.5, 0.5], ["In", "2r", 0, 0.5, 0.2654]], "relaxed_in": "r²SCAN", "starting_structure": "a calculated one from the Alexandria database"}, "values": {"plasma_frequency_eV": 4.46, "rms_fermi_velocity_1e5_m_per_s": 6.45, "resistivity_times_mean_free_path_1e-16_ohm_m2": 17.0, "lowest_plasma_frequency_eV": 3.67, "highest_plasma_frequency_eV": 4.87, "resistivity_times_mean_free_path_along_best_axis_1e-16_ohm_m2": 14.4, "resistivity_times_mean_free_path_along_worst_axis_1e-16_ohm_m2": 24.1}, "ground_state": {"method": "r²SCAN", "program": "dft", "energy_above_hull_meV_per_atom": 52, "magnetic_order": "none"}, "notes_on_the_results": {"notes": ["The plasma frequency is 4.87 eV along b, 4.75 along c and 3.67 along a, with a root mean square of 4.46. On their own k-mesh, these sums have 0.31 states per eV and atom at the Fermi level.", "The resistivity times λ is 14.4 × 10⁻¹⁶ Ω m² along c, 15.2 along b and 24.1 along a, with a harmonic mean of 17.0."]}, "run_times": {"this_property": ["r²SCAN single point with band energies (8 atoms, 336 k-points, bands at 108 k-points): 27 s on 4 vCPUs (Intel Xeon).", "r²SCAN single point with band energies, 4 runs (8 atoms, 336 k-points): from 6 s (bands at 320 k-points) to 9 s (bands at 640 k-points) on 16 vCPUs, summing to 29 s.", "BoltzTraP2, band interpolation and Boltzmann transport, 3 runs (8 atoms, 6 bands): from 7 s (264 irreducible k-points) to 15 s (640 irreducible k-points) on 4 vCPUs (AMD EPYC), summing to 30 s.", "Together these used 12 vCPU-minutes."]}}